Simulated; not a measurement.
{"material": "amorphous SiO₂", "defect": "Mo in place of Si", "method": "These results are calculated by density functional theory, in the hybrid HSE06 unless a key names another functional. The film is modelled by 6 periodic cells, with no surface, which were chosen from 12 for a low energy, a wide gap and few dangling bonds. First the learned potential PET-MAD-S 1.6 quenched them from the melt at about 80 K/ps, with springs to keep hot anions from pairing. r²SCAN then aged each by keeping whichever of over 100 local disturbances lowered it, and r²SCAN+rVV10 relaxed it to zero stress. Plain r²SCAN then relaxed its atoms once more. Each site is a random Si atom of a cell. The film only relaxes about the defect, and isn't melted or annealed with it, so an impurity that was there during growth may be bonded otherwise. Our plane-wave PAW DFT code relaxed each charge at fixed volume and spin, first in r²SCAN (500 eV) from distorted starts and from the neighbouring charges' structures, and then in HSE06 (450 eV) from the best of those, at the k-point (¼, ¼, ¼), with Γ too for the band edges. Spin–orbit coupling and zero-point motion are left out. Charged cells have Kumagai and Oba's correction, and vertical levels that of Gake et al., both in our own code, with the film's dielectric constants from perturbation theory in r²SCAN, at Γ in one to three of its cells.", "known_error": "In our tests, mostly on vacancies, H and main-group guests in oxides and nitrides, a site's thermodynamic level in HSE06 moved by 0.05 eV in VASP at the same structures (root mean square), by 0.2 in a cell four times as large, and by 0.2 with 60% more starts, which moved a mean of six sites by 0.1. Most hardly moved, and a few by 1 eV or more. Those starts moved HSE06's vertical levels by 0.4 eV, and formation energies in both HSE06 and r²SCAN by 0.2, apart from two sites in Si₃N₄. Where we compared them, HSE06's gaps of such cells lay from about 1.5 eV under measured ones (SiO₂ and AlN) to about 1 over (Nb₂O₅), so whether a level near an edge is in a real film's gap isn't settled.", "check_against_measurements": "In HSE06, eleven vertical levels in amorphous oxides were 0.9 eV from measured absorption, photoemission and detrapping energies (root mean square), which misses our bar of 0.6, though an absorption also has the attraction that these leave out. The error in a change was 1.2 eV, against 2.1 for predicting none. HSE06's thermodynamic levels in two silicate glasses failed against redox potentials in melts: under 80% of pairs were in order, and changes were worse than predicting none. A melt compensates each charge and these cells don't, and the errors follow the defect's charge, by about 1 eV for each unit.", "warnings": ["Some of these results are doubtful; see the notes after them."], "definitions": "A level is the Fermi level at which two relaxed charges are equal in energy, whatever barrier lies between them. A vertical level keeps the atoms of its first charge, and has no attraction between electron and hole. Each method's edges are its own highest filled and lowest empty levels of the same cell with nothing added. They can be tail states, and they and the film's own traps can lie on the miscoordinated atoms that a fast quench leaves. U is the level at which a charge gains an electron less that at which it loses one. It is given only at sites where every carrier is on or beside the defect, and the spin on the Mo changes in both steps with no bond between anions made or broken, so its mean needn't be the difference of the mean levels. A carrier counts as spread if under about half of it lies in a sphere of 15 atoms' volume. So small a cell can't hold a shallow, hydrogen-like state. A state with no unpaired electron is spin-restricted. Each method has its own state of each charge, which is the lowest that it found, except that one with a spread carrier has to be 0.7 eV lower to count, and one with a carrier trapped elsewhere 0.5 eV. Charges that weren't tried can be lower, as the film itself can trap further carriers. A bond is any contact within 0.45 Å of the covalent radii's sum that no third atom bridges at over 80°. Formation energies have the Fermi level at the method's own valence edge, and exchange atoms with bcc Mo and Si. They leave out what the glass itself gained, where undoing the defect shows a gain. If the Mo held all the change, its formal valence would be the charge plus 4. An atom's spin or share is that in its Voronoi cell.", "charges_tried": ["+2", "+1", "0", "−1"], "site": "5 of 6", "place_angstrom": [1.17, 6.89, 5.38], "bonds_of_the_Si_that_was_there_in_r2scan": "O at 1.61, O at 1.61, O at 1.62, O at 1.62 Å", "the_host_cells_atoms_by_number_of_bonds_in_r2scan": {"O": {"2": 72}, "Si": {"4": 36}}, "structure_before_relaxing_made_from_the_r2scan_host": {"lattice_angstrom": [[11.877, -0.06, -0.297], [-0.068, 11.385, -0.465], [-0.317, -0.476, 11.243]], "positions_angstrom": {"O1": [5.76, 6.25, 10.24], "O2": [6.48, -0.36, 7.38], "O3": [9.84, 4.15, 0.96], "O4": [4.8, 6.81, 7.69], "O5": [5.25, 3.54, -0.12], "O6": [11.4, 9.49, 7.95], "O7": [1.22, 1.02, 10.57], "O8": [0.94, 4.47, 8.99], "O9": [3.06, 2.71, 9.34], "O10": [4.76, 6.53, 3.7], "O11": [6.75, 5.13, 1.15], "O12": [8.39, 1.08, 6.36], "O13": [3.46, 5.29, 9.33], "O14": [11.2, 0.19, 5.59], "O15": [4.84, 10.05, 8.8], "O16": [8.43, 9.53, -0.23], "O17": [0.31, 7.93, 6.27], "O18": [10.52, 5.15, 7.31], "O19": [1.69, 4.62, 3.09], "O20": [1.73, 10.85, 5.32], "O21": [11.64, 9.66, 3.37], "O22": [7.74, 4.56, 10.16], "O23": [7.79, 10.16, 4.8], "O24": [3.38, 1.71, 6.04], "O25": [1.14, 8.69, 1.66], "O26": [3.09, -0.08, 7.99], "O27": [7.16, 10.96, 9.42], "O28": [11.54, 10.78, 1.01], "O29": [11.13, 3.67, 3.34], "O30": [5.88, 9.14, 3.41], "O31": [1.48, 3.14, 5.09], "O32": [8.21, 7.13, 0.59], "O33": [2.55, 6.49, 1.58], "O34": [5.38, 1.32, 9.15], "O35": [4.0, 4.14, 4.92], "O36": [0.9, 0.68, 3.74], "O37": [10.39, 8.42, 1.27], "O38": [9.08, 2.22, 2.79], "O39": [0.43, 2.06, 1.6], "O40": [10.5, 5.2, 9.89], "O41": [5.85, 4.47, 8.34], "O42": [8.43, 3.48, 5.41], "O43": [0.14, 6.98, 8.76], "O44": [8.76, 6.06, 5.4], "O45": [2.18, 11.55, 1.0], "O46": [9.72, 10.61, 9.69], "O47": [0.37, 5.49, 5.24], "O48": [2.37, 10.06, 9.78], "O49": [11.27, 2.87, 10.47], "O50": [2.61, 6.65, 6.09], "O51": [4.87, 4.12, 2.52], "O52": [2.78, 4.05, 7.15], "O53": [8.74, 4.79, 3.16], "O54": [9.83, 7.63, 7.18], "O55": [2.08, 3.88, 0.6], "O56": [8.58, 0.67, 0.89], "O57": [3.46, 8.61, 2.96], "O58": [8.94, 10.24, 7.17], "O59": [8.21, 9.15, 2.38], "O60": [2.93, 8.65, 7.65], "O61": [7.23, 0.16, 3.11], "O62": [4.5, 8.36, 5.51], "O63": [6.49, 4.88, 4.53], "O64": [12.04, 5.45, 0.88], "O65": [10.86, 0.6, 8.24], "O66": [10.53, 2.55, 6.63], "O67": [8.22, 3.13, 7.99], "O68": [8.02, 5.79, 7.86], "O69": [1.38, 7.4, 3.87], "O70": [1.12, 1.52, 7.31], "O71": [4.06, 1.26, -0.15], "O72": [6.72, 2.42, 1.75], "Si73": [2.38, 0.64, 6.76], "Si74": [8.08, 4.83, 4.62], "Si75": [5.0, 4.93, 3.92], "Si76": [8.91, 2.57, 6.63], "Si77": [0.38, 11.02, 4.43], "Si78": [1.68, 5.13, 1.58], "Si79": [2.34, -0.01, 11.17], "Si80": [4.96, 5.73, 8.9], "Si81": [11.41, 1.22, 6.86], "Si82": [0.97, 2.71, 0.21], "Si83": [2.16, 7.78, 2.51], "Si84": [0.64, 4.23, 4.26], "Si85": [2.52, 4.12, 8.73], "Si86": [3.27, 9.99, 8.44], "Si87": [7.87, 1.35, 2.16], "Si88": [11.62, 9.34, 1.76], "Si89": [11.41, 7.98, 7.39], "Si90": [5.91, 3.77, 1.33], "Si91": [10.19, 10.55, 8.15], "Si92": [8.62, 11.03, -0.79], "Si93": [7.47, 4.44, 8.57], "Si94": [5.99, -0.18, 8.91], "Si95": [4.7, 8.15, 3.91], "Si96": [9.28, 6.15, 6.92], "Si97": [3.75, 7.59, 6.74], "Si98": [-0.37, 5.43, 8.9], "Si99": [9.73, 3.69, 2.53], "Si100": [0.83, 0.6, 2.14], "Si101": [4.27, 1.99, 10.14], "Si102": [7.25, 6.03, -0.09], "Si103": [7.87, 10.96, 6.2], "Si104": [8.8, 8.56, 1.0], "Si105": [10.65, 4.21, 11.17], "Si106": [7.23, 10.04, 3.3], "Si107": [2.95, 3.27, 5.77], "Mo108": [1.17, 6.89, 5.38]}}, "gap_in_hse06_ev": 7.45, "gap_in_r2scan_ev": 6.3, "levels": [{"charges": "+2/+1", "above_valence_edge_in_hse06_ev": 1.49, "below_conduction_edge_in_hse06_ev": 5.96, "above_valence_edge_in_r2scan_ev": 0.85}, {"charges": "+1/0", "above_valence_edge_in_hse06_ev": 3.36, "below_conduction_edge_in_hse06_ev": 4.09, "above_valence_edge_in_r2scan_ev": 2.64}, {"charges": "0/−1", "above_valence_edge_in_hse06_ev": 5.79, "below_conduction_edge_in_hse06_ev": 1.66, "above_valence_edge_in_r2scan_ev": 4.97}], "vertical_levels": [{"from_charge": "+2", "to_charge": "+1", "above_valence_edge_in_hse06_ev": 2.74, "below_conduction_edge_in_hse06_ev": 4.71}, {"from_charge": "+1", "to_charge": "+2", "above_valence_edge_in_hse06_ev": 0.26, "below_conduction_edge_in_hse06_ev": 7.19}, {"from_charge": "+1", "to_charge": "0", "above_valence_edge_in_hse06_ev": 4.63, "below_conduction_edge_in_hse06_ev": 2.82}, {"from_charge": "0", "to_charge": "+1", "above_valence_edge_in_hse06_ev": 2.06, "below_conduction_edge_in_hse06_ev": 5.39}, {"from_charge": "0", "to_charge": "−1", "above_valence_edge_in_hse06_ev": 7.38, "below_conduction_edge_in_hse06_ev": 0.07}, {"from_charge": "−1", "to_charge": "0", "above_valence_edge_in_hse06_ev": 4.24, "below_conduction_edge_in_hse06_ev": 3.2}], "u_by_charge_in_hse06_ev": {"+1": 1.87, "0": 2.42}, "states_in_hse06": [{"charge": "+2", "unpaired_electrons": 0, "lowest_of_the_charges_tried_at_fermi_levels": "below 1.49 eV", "formation_energy_in_r2scan_ev": 1.55, "correction_included_in_hse06_ev": 1.95, "bonds_of_the_added_Mo": "O at 1.74, O at 1.74, O at 1.75, O at 1.76 Å", "unpaired_electrons_tried_in_either_method": [0], "starts": {"HSE06": 1, "r²SCAN": 7}, "largest_force_ev_per_angstrom": 0.017, "relaxed_positions_of_atoms_that_moved_over_0.15_angstrom": {"O6": [11.33, 9.54, 8.11], "O17": [0.16, 7.96, 6.42], "O31": [1.61, 3.07, 4.97], "O46": [9.67, 10.78, 9.72], "O47": [0.37, 5.31, 5.23], "O53": [8.87, 4.84, 3.21], "O54": [9.72, 7.65, 7.35], "Si83": [2.23, 7.83, 2.32], "Si84": [0.69, 4.02, 4.11], "Si89": [11.24, 8.03, 7.66], "Si97": [3.93, 7.67, 6.83]}}, {"charge": "+1", "unpaired_electrons": 1, "carriers": "on or beside the defect", "lowest_of_the_charges_tried_at_fermi_levels": "above 1.49 eV and below 3.36 eV", "formation_energy_in_r2scan_ev": 2.4, "correction_included_in_hse06_ev": 0.56, "bonds_of_the_added_Mo": "O at 1.79, O at 1.81, O at 1.81, O at 1.82 Å", "atoms_with_most_spin": [{"atom": "Mo108", "spin": 0.74}], "unpaired_electrons_tried_in_either_method": [1], "starts": {"HSE06": 1, "r²SCAN": 9}, "largest_force_ev_per_angstrom": 0.029, "relaxed_positions_of_atoms_that_moved_over_0.15_angstrom": {"O6": [11.29, 9.52, 8.25], "O17": [0.21, 8.09, 6.52], "O29": [11.17, 3.48, 3.24], "O43": [0.08, 7.0, 8.93], "O46": [9.64, 10.89, 9.75], "O47": [0.21, 5.38, 5.09], "O50": [2.64, 6.6, 6.24], "O53": [8.9, 4.84, 3.22], "O54": [9.74, 7.66, 7.34], "O56": [8.47, 0.63, 1.0], "O69": [1.41, 7.37, 3.7], "Si83": [2.21, 7.79, 2.31], "Si84": [0.66, 4.09, 4.13], "Si89": [11.27, 8.05, 7.68], "Si91": [10.14, 10.68, 8.24]}}, {"charge": "0", "unpaired_electrons": 2, "carriers": "on or beside the defect", "lowest_of_the_charges_tried_at_fermi_levels": "above 3.36 eV and below 5.79 eV", "formation_energy_in_r2scan_ev": 5.05, "bonds_of_the_added_Mo": "O at 1.88, O at 1.88, O at 1.89, O at 1.89 Å", "atoms_with_most_spin": [{"atom": "Mo108", "spin": 1.54}, {"atom": "O47", "spin": 0.12, "from_the_added_atom_angstrom": 1.9, "bonds": "Si at 1.61, Mo at 1.89 Å"}, {"atom": "O69", "spin": 0.1, "from_the_added_atom_angstrom": 1.9, "bonds": "Si at 1.61, Mo at 1.88 Å"}], "unpaired_electrons_tried_in_either_method": [0, 2], "starts": {"HSE06": 1, "r²SCAN": 11}, "largest_force_ev_per_angstrom": 0.027, "relaxed_positions_of_atoms_that_moved_over_0.15_angstrom": {"O4": [4.94, 6.86, 7.75], "O6": [11.21, 9.48, 8.38], "O17": [0.12, 8.27, 6.5], "O29": [11.21, 3.52, 3.24], "O46": [9.61, 10.98, 9.75], "O47": [0.27, 5.39, 5.15], "O50": [2.78, 6.57, 6.17], "O53": [8.91, 4.84, 3.22], "O54": [9.71, 7.64, 7.37], "O56": [8.44, 0.65, 1.01], "O61": [7.17, 0.21, 3.25], "O69": [1.24, 7.24, 3.59], "Si89": [11.25, 8.06, 7.64], "Si91": [10.13, 10.67, 8.27], "Mo108": [1.11, 7.06, 5.46]}}, {"charge": "−1", "unpaired_electrons": 3, "carriers": "on or beside the defect", "lowest_of_the_charges_tried_at_fermi_levels": "above 5.79 eV", "formation_energy_in_r2scan_ev": 10.01, "correction_included_in_hse06_ev": 0.26, "bonds_of_the_added_Mo": "O at 1.96, O at 1.97, O at 2.00, O at 2.00 Å", "atoms_with_most_spin": [{"atom": "Mo108", "spin": 2.42}, {"atom": "O50", "spin": 0.12, "from_the_added_atom_angstrom": 2.0, "bonds": "Si at 1.58, Mo at 2.00 Å"}, {"atom": "O47", "spin": 0.12, "from_the_added_atom_angstrom": 2.0, "bonds": "Si at 1.58, Mo at 1.96 Å"}, {"atom": "O69", "spin": 0.11, "from_the_added_atom_angstrom": 2.0, "bonds": "Si at 1.57, Mo at 1.97 Å"}], "other_minima": [{"uncorrected_energy_over_this_in_hse06_ev": 0.17, "unpaired_electrons": 3}, {"uncorrected_energy_over_this_in_hse06_ev": 0.49, "unpaired_electrons": 1}], "unpaired_electrons_tried_in_either_method": [1, 3], "starts": {"HSE06": 3, "r²SCAN": 15}, "largest_force_ev_per_angstrom": 0.047, "relaxed_positions_of_atoms_that_moved_over_0.15_angstrom": {"O6": [11.02, 9.36, 8.68], "O16": [8.69, 9.61, -0.23], "O17": [0.36, 8.5, 6.8], "O19": [1.75, 4.52, 2.98], "O21": [11.84, 9.6, 3.34], "O25": [1.21, 8.73, 1.44], "O27": [7.05, 10.88, 9.52], "O29": [11.23, 3.44, 3.19], "O33": [2.57, 6.41, 1.32], "O43": [0.06, 6.95, 8.97], "O46": [9.56, 11.16, 9.76], "O47": [0.09, 5.45, 4.99], "O53": [8.91, 4.78, 3.2], "O56": [8.33, 0.66, 1.02], "O57": [3.42, 8.47, 2.89], "O61": [7.12, 0.23, 3.29], "O63": [6.59, 4.81, 4.44], "O65": [11.09, 0.39, 8.17], "O66": [10.52, 2.44, 6.74], "O69": [1.18, 7.13, 3.39], "O72": [6.65, 2.5, 1.89], "Si83": [2.14, 7.68, 2.27], "Si87": [7.75, 1.39, 2.31], "Si89": [11.33, 8.08, 7.74], "Si91": [10.11, 10.63, 8.34], "Si92": [8.56, 11.14, -0.7], "Mo108": [0.85, 7.22, 5.34]}}], "notes_on_the_results": {"warnings": ["HSE06 often shares a hole between two O in silica, as at five of our six sites of Al there, where spin resonance finds it on one."]}}